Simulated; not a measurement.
{"formula": "Rb3Bi3NpS8", "space_group": "R-3m", "property": "a calculation that gave no result", "of": {"calculation": "an absorption spectrum", "settings": {"gap": "HSE06", "wavelength": 589, "thickness": 500}}, "method": {"name": "an absorption spectrum, for the crystal as relaxed in r²SCAN+rVV10", "program": "dft"}, "notes": ["The remaining notes are on the crystal's structure and ground state.", "A partly filled 5f shell has several states in r²SCAN, and a calculation can end in one that is up to 0.1 eV per atom above the lowest, with another gap and another ranking of the magnetic orders.", "The ground state's moments on neptunium are the spins alone, without the orbital moments that spin–orbit coupling brings. The real moments on neptunium, and their order, may be quite different, or they may vanish.", "With moments on an open 5f shell, the gap in r²SCAN+rVV10 was typically one to two thirds of HSE06's in our tests, both without spin–orbit coupling, which may narrow them.", "With spin–orbit coupling a gap in r²SCAN+rVV10 is usually too narrow, so it needn't be nearer the real one than the gap without.", "r²SCAN+rVV10 can choose the wrong magnetic order, or give one to a crystal that really has none."], "caution": "The crystal's structure or ground state is in some doubt; see the notes after the results.", "structure": {"cell": {"a": 8.164, "c": 23.319}, "sites": [["Rb", "9d", 0.5, 0, 0.5], ["Bi", "9e", 0.5, 0, 0], ["Np", "3a", 0, 0, 0], ["S", "6c", 0, 0, 0.2659], ["S", "18h", 0.1599, 0.8401, 0.0642]], "relaxed_in": "r²SCAN+rVV10", "starting_structure": "a calculated one from the Alexandria database"}, "ground_state": {"method": "r²SCAN+rVV10", "program": "dft", "energy_above_hull_meV_per_atom": 0, "magnetic_order": "antiferromagnetic", "kind_of_order_is_decided_in_this_method": false}, "notes_on_the_results": {"notes": ["The electrons settled in another state when the spectrum was calculated.", "The remaining notes are on the crystal's structure and ground state.", "The magnetic order is undecided, since the orders that were compared may have ended in different structures or states.", "The ground state's band edges weren't searched for again with spin–orbit coupling, so its gap with that may be too wide."]}, "run_times": {"this_calculation": ["r²SCAN+rVV10 single point with independent-particle optics (30 atoms, 54 k-points, 181 empty bands, k·p interpolation between the k-points, spin-polarised): 71 min on 16 vCPUs (AMD EPYC)."]}}